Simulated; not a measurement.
{"formula": "BaCo2(PO4)2·H2O", "space_group": "C2", "property": "magnetic ground state among collinear orders", "method": {"name": "r²SCAN+U (U = 2.3 eV on Co)", "program": "dft", "known_error": "On oxides and halides with a U in our tests, it told rightly whether a magnet has a net moment or is an antiferromagnet in 158 of 184, missed measured ordered moments by 0.3 μB on average, and gave an order to 10 of 11 that really have none. Its competing phases and elements may have used one too. Put on one zero, their energies agreed within 0.13 meV per atom in nine of ten, but about one magnetic run in fifty ended in another state."}, "notes": ["The moments are spins alone, and a site's is that within a sphere whose radius is about 0.4 of its atom's shortest bond.", "In our tests on oxides, the gap in r²SCAN with a U missed measured ones by 0.5 eV on average, and was about as often too wide as too narrow."], "caution": "Some of these results are doubtful; see the notes after them.", "structure": {"cell": {"a": 9.245, "b": 4.891, "c": 8.328, "beta": 91.85}, "sites": [["Ba", "2a", 0, 0, 0], ["Co", "4c", 0.1675, 0.4405, 0.6475], ["H", "4c", 0.0592, 0.0552, 0.4339], ["P", "4c", 0.1544, 0.5079, 0.2613], ["O", "2b", 0, 0.1713, 0.5], ["O", "4c", 0.0058, 0.5589, 0.7908], ["O", "4c", 0.1794, 0.1986, 0.2546], ["O", "4c", 0.1829, 0.6327, 0.4319], ["O", "4c", 0.2444, 0.1678, 0.8466]], "relaxed_in": "r²SCAN+U (U = 2.3 eV on Co)", "starting_structure": "a calculated one from the Materials Project"}, "values": {"magnetic_order": "antiferromagnetic", "kind_of_order_is_decided_in_this_method": true, "net_moment_μB_per_formula_unit": 0.0, "site_moments_μB": {"Co": [2.6, -2.6]}, "list_of_orders": [{"order": "the ground state's order (spins opposed in all of the Co–Co pairs at 3.82 Å, none at 3.89 Å and none at 6.50 Å)", "energy_meV_per_magnetic_atom": -7.3}, {"order": "spins opposed in all of the Co–Co pairs at 3.82 Å, none at 3.89 Å and all at 6.50 Å", "energy_meV_per_magnetic_atom": -7.3}, {"order": "spins opposed in all of the Co–Co pairs at 3.82 Å, all at 3.89 Å and none at 6.50 Å", "energy_meV_per_magnetic_atom": -6.9}, {"order": "spins opposed in all of the Co–Co pairs at 3.82 Å, all at 3.89 Å and all at 6.50 Å", "energy_meV_per_magnetic_atom": -6.9}, {"order": "parallel spins", "energy_meV_per_magnetic_atom": 0}]}, "ground_state": {"method": "r²SCAN+U", "program": "dft", "energy_above_hull_meV_per_atom": 6}, "notes_on_the_results": {"notes": ["By their coarse meshes of k-points, the list's energies can be several meV off.", "Spins are opposed in all of the Co–Co pairs at 3.82 Å and in none at 3.89 Å.", "This is the lowest state found from 11 collinear starts. The list's distances and energies, per Co, are from rougher runs with fewer k-points, on the structure relaxed from parallel spins. With the full k-points, and relaxed only where that promised a gain, this state lies 7.3 meV per Co below parallel spins. Relaxing this order promised next to no gain, so its structure is the one to which the parallel start relaxed. The list leaves out further states, from −4.5 up.", "The electrons with a U may settle in several states, and this is the lowest that a search found in this cell."]}}